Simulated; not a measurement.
{"formula": "MgMn2Se3", "space_group": "Immm", "property": "surface energy and band edges", "of": {"face": "(1 0 1)", "termination": "MnSe, with MgSe at 1.22 Å beneath it as cut"}, "method": {"name": "r²SCAN on a slab, with HSE06 for the band edges that are marked so", "program": "dft", "known_error": "Magnets with a gap are untested, and on ten faces of other crystals ionisation energies were on average 0.8 eV too low in r²SCAN and 0.4 eV off in HSE06, and up to 1.7 and 1.1 too low."}, "notes": ["The slab was started in the crystal's magnetic order, and no other was tried at the face.", "The moments are sizes, for each element's outermost atoms, however deep those lie. Each is within a sphere whose radius is about 0.4 of its atom's shortest bond, so a change in that bond at the face changes the value by that alone.", "The cut breaks 12.1 Mn–Se (2.71 to 2.72 Å) and 6.0 Mg–Se (2.73 Å) bonds per nm², for the two new faces together.", "The slab's atoms weren't shaken in DFT, so any distortion that orders the orbitals at the face may have been missed. In our tests with a U on six faces whose ions have a choice of orbitals, shaking lowered two surface energies, by 12 and 23%.", "The slab is bare and stoichiometric. A learned potential (PET-OMat) chose its cut and starting positions, from which r²SCAN relaxed it, with its middle held. A reconstruction may have been missed.", "The remaining notes are on the crystal's structure and ground state.", "A non-collinear magnetic order, of which none was calculated, may be lower.", "r²SCAN can choose the wrong magnetic order, or give one to a crystal that really has none."], "caution": "The crystal's structure or ground state is in some doubt; see the notes after the results.", "structure": {"cell": {"a": 3.851, "b": 5.444, "c": 11.544}, "sites": [["Mg", "2a", 0, 0, 0], ["Mn", "4i", 0, 0, 0.3334], ["Se", "2d", 0.5, 0, 0.5], ["Se", "4j", 0.5, 0, 0.1676]], "relaxed_in": "r²SCAN", "starting_structure": "a calculated one from the Alexandria database", "slab": {"atoms": 60, "thickness_A": 18.3, "surface_cell": {"a": 6.66, "b": 10.19, "gamma": 102.6}}}, "values": {"surface_energy_J_per_m2": 0.58, "ionisation_energy_eV": 4.91, "electron_affinity_eV": 3.21, "ionisation_energy_hse06_eV": 5.31, "electron_affinity_hse06_eV": 2.94, "gap_at_face_eV": 1.69, "tensile_surface_stress_averaged_over_directions_N_per_m": 0.7, "outer_atoms_move_out_from_slab_middle_A": {"Se": 0.13, "Mn": -0.3}, "moment_within_spheres_of_topmost_atoms_μB": {"Mn": 4.28}, "their_moment_within_spheres_in_the_crystal_μB": {"Mn": 4.4}}, "ground_state": {"method": "r²SCAN", "program": "dft", "energy_above_hull_meV_per_atom": 36, "magnetic_order": "antiferromagnetic"}, "notes_on_the_results": {"notes": ["The remaining notes are on the crystal's structure and ground state.", "In its magnetic order, a distortion shifts atoms by up to 0.02 Å, which is averaged out in the structure that is given.", "Without a U, the gap in r²SCAN of a compound with moments on an open d shell can be several times too narrow."]}, "run_times": {"this_property": ["The learned potential PET-OMat, first guess at the structure, which DFT may not use (12 atoms): 11 s on 4 vCPUs (AMD EPYC).", "The learned potential PET-OMat, screening and relaxations of candidate slabs, 3 runs (at most 96 atoms): from 49 s (1 face) to 6.7 min (14 faces) on 16 vCPUs, summing to 8.6 min.", "r²SCAN relaxation in a fixed cell, 6 runs (spin-polarised, cell with vacuum): from 16 s (48 atoms, 4 k-points, 4 steps) to 91 s (72 atoms, 5 k-points, 5 steps) on 16 vCPUs, summing to 5.8 min.", "r²SCAN single point, 9 runs (spin-polarised, cell with vacuum): from 14 s (48 atoms, 6 k-points) to 81 s (60 atoms, 8 k-points) on 16 vCPUs, summing to 6.2 min.", "r²SCAN single point, 3 runs (12 atoms, spin-polarised): from 21 s to 61 s (both of those: 54 k-points) on 4 vCPUs (Intel Xeon), summing to 1.8 min.", "r²SCAN single point with band energies, 3 runs (spin-polarised, cell with vacuum): from 2.7 min (60 atoms, 8 k-points, bands at 17 k-points) to 5.1 min (72 atoms, 6 k-points, bands at 15 k-points) on 16 vCPUs (Intel Xeon), summing to 12 min.", "r²SCAN single point with band energies (12 atoms, 36 k-points, bands at 1 k-point, spin-polarised): 23 s on 4 vCPUs (Intel Xeon).", "HSE06 single point with band energies (12 atoms, 36 k-points, bands at 3 k-points, spin-polarised): 44 s on 16 vCPUs (Intel Xeon).", "HSE06 single point, 3 runs (4 k-points, spin-polarised, cell with vacuum): from 62 s (36 atoms) to 5.9 min (48 atoms) on 16 vCPUs, summing to 10 min.", "Together these used 12 vCPU-hours.", "These runs were for 3 cuts of its faces together."]}}